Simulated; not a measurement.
{"formula": "LiLaAmSbO6", "space_group": "P-1", "property": "magnetic ground state among collinear orders", "method": {"name": "r²SCAN", "program": "dft", "known_error": "On compounds of Ce, Yb and the actinides in our tests, it told rightly whether a magnet has a net moment or is an antiferromagnet in 29 of 41, and gave moments to 30 of 43 that have no magnetic order."}, "notes": ["The moments are spins alone, and a site's is that within a sphere whose radius is about 0.4 of its atom's shortest bond.", "The values with spin–orbit coupling rest on a further run, with no atom moved and the spins started along c. All the others leave it out.", "Nearly all the compounds of Am from which the hull is built are copies of like elements' compounds, so a missing competing phase is likelier than usual.", "A partly filled 5f shell has several states in r²SCAN, and a calculation can end in one that is up to 0.1 eV per atom above the lowest, with another gap and another ranking of the magnetic orders. In our tests against measurement, r²SCAN bound trivalent americium too weakly, by about 0.8 eV for each Am atom, and tetravalent by 0.4. So it can make americium divalent where it really isn't.", "The moments on americium are the spins alone, without the orbital moment. In trivalent americium, the usual kind, the orbital moment cancels the spin, so americium may really have no moment.", "r²SCAN puts the filled 5f levels of americium too high and the empty ones too low, so the real gap may be much wider than r²SCAN's, as it was by 1.5 to 2 eV in our tests of three dioxides.", "The ground state's two gaps alone don't show whether spin–orbit coupling has inverted the bands.", "With spin–orbit coupling a gap in r²SCAN is usually too narrow, unless the bands are inverted, so it needn't be nearer the real one than the gap without."], "caution": "Some of these results are doubtful; see the notes after them.", "structure": {"cell": {"a": 5.58, "b": 5.739, "c": 7.898, "alpha": 89.88, "beta": 89.64, "gamma": 89.15}, "sites": [["Li", "1a", 0, 0, 0], ["Li", "1h", 0.5, 0.5, 0.5], ["La", "2i", 0.0098, 0.4504, 0.7512], ["Am", "2i", 0.4933, 0.9494, 0.7498], ["Sb", "1b", 0, 0, 0.5], ["Sb", "1e", 0.5, 0.5, 0], ["O", "2i", 0.0962, 0.9738, 0.2583], ["O", "2i", 0.1855, 0.7104, 0.5478], ["O", "2i", 0.2068, 0.6878, 0.9579], ["O", "2i", 0.2932, 0.1816, 0.5462], ["O", "2i", 0.3206, 0.2071, 0.9542], ["O", "2i", 0.4164, 0.4681, 0.2429]], "relaxed_in": "r²SCAN", "starting_structure": "a guess, made by putting other elements into another crystal's structure, with its cell estimated from like compounds, by learned potentials and a fit to DFT's volumes"}, "values": {"magnetic_order": "ferromagnetic", "kind_of_order_is_decided_in_this_method": false, "net_moment_μB_per_formula_unit": 6.0, "magnetisation_T": 0.55, "site_moments_μB": {"Am": 5.44}, "with_spin_orbit": {"sizes_of_spin_moments_μB": {"Am": 5.26}, "net_spin_moment_μB_per_formula_unit": 5.84}, "without_it_on_the_same_k_points": {"sizes_of_spin_moments_μB": {"Am": 5.44}, "net_spin_moment_μB_per_formula_unit": 6.0}, "list_of_orders": [{"order": "parallel spins", "energy_meV_per_magnetic_atom": 0}, {"order": "spins opposed in half of the Am–Am pairs at 3.99 Å, none at 5.58 Å and none at 5.74 Å", "energy_meV_per_magnetic_atom": 0.6}, {"order": "spins opposed in none of the Am–Am pairs at 3.99 Å, none at 5.58 Å and all at 5.74 Å", "energy_meV_per_magnetic_atom": 1.1}, {"order": "spins opposed in none of the Am–Am pairs at 3.99 Å, all at 5.58 Å and none at 5.74 Å", "energy_meV_per_magnetic_atom": 1.3}, {"order": "spins opposed in all of the Am–Am pairs at 3.99 Å, none at 5.58 Å and none at 5.74 Å", "energy_meV_per_magnetic_atom": 2.8}]}, "ground_state": {"method": "r²SCAN", "program": "dft", "energy_above_hull_meV_per_atom": 27}, "notes_on_the_results": {"notes": ["By their coarse meshes of k-points, the list's energies can be several meV off.", "The magnetic order is undecided, since the lowest states are too close to rank with confidence. One of them has opposed spins and no net moment, and the values are for another.", "This is the lowest state found from 16 collinear starts. The list's distances and energies, per Am, are from rougher runs with fewer k-points, on the structure relaxed from parallel spins. With the full k-points, and relaxed only where that promised a gain, the best other state lies 0.6 meV per Am higher. The gap depends on the order: in r²SCAN and on the same k-points, another state, with opposed spins and no net moment, has a gap that is 0.08 eV wider. In the rougher runs, an opposed order at +3.5 meV per Am has a gap in r²SCAN that is 0.23 eV wider than parallel spins'. The list leaves out further states, from +1.6 up."]}}